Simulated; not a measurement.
{"title": "Selective deposition: MoO₂Cl₂ [dichlorodioxomolybdenum] on a layer of the inhibitor HBpin [pinacolborane] on amorphous Al₂O₃ with 7.2 OH per nm²", "layer": {"each_molecule_binds_by": "HBpin + H* → BC₆H₁₂O₂* + H₂", "molecules_in_the_full_cell": 3, "molecules_per_nm2": 2.7, "note": "The layer is taken as given here, whether or not it would form and last at a process's temperature."}, "notation": "A star marks what is bound to the surface, and an inhibitor's group is written as its formula in square brackets.", "series": [{"series": "Selective deposition: MoO₂Cl₂ [dichlorodioxomolybdenum] on a layer of HBpin [pinacolborane] on each surface", "what_changes": "the surface"}, {"series": "Selective deposition: each precursor on a layer of HBpin [pinacolborane] on amorphous Al₂O₃ with 7.2 OH per nm²", "what_changes": "the precursor"}, {"series": "Selective deposition: MoO₂Cl₂ [dichlorodioxomolybdenum] on a layer of each inhibitor on amorphous Al₂O₃ with 7.2 OH per nm²", "what_changes": "the inhibitor"}], "method": {"slab": "The slab was cut from a glass that the learned potential PET-MAD-S 1.6 quenched from the melt, and that r²SCAN+rVV10 relaxed to zero stress. Its lower part is held, and carries three split water molecules. That potential placed the water, and annealed the slab, and r²SCAN+rVV10 then chose among several forms. Learned potentials proposed the layer's packing. For this record DFT relaxed all but the 52 held atoms of the slab's 171 (Al₃₆B₃C₁₈H₄₇O₆₇), in a periodic cell of 10.36 by 10.70 Å at 90° (1.11 nm²) that is 30 Å high. Those atoms and that height are the full layer's.", "dft": "Plane-wave PAW DFT, with a cutoff of 540 eV (around which the plane waves fade out), the Γ point alone, Gaussian smearing of 0.01 eV and a dipole correction. Each gas is one molecule in a box, at the same cutoff. Structures were converged on r²SCAN+rVV10's own forces, to 0.05 eV/Å, or at worst 0.1, unless a doubt says otherwise, by our optimiser, in which a learned potential only chooses the next point. Each energy is then a single point with a search for lower electronic states, magnetic ones included. The values in HSE06-D3(BJ), optB88-vdW, rev-vdW-DF2 and ωB97M-V are such single points on r²SCAN+rVV10's structures, and not those methods' own minima or saddles.", "search": "The structures were proposed by the potential PET-MAD (PET-MAD-S 1.6, learned from r²SCAN without spin), with D3(BJ) added. For binding, the whole precursor was dropped on the layer from up to 32 starts, and the lowest were briefly annealed with the layer. A reaction's own start counts as bound too, unless the potential's way in to it has a hump that would hinder it. A lower start behind such a hump is noted, or listed as a reaction if it binds by over 1.8 eV. Each search's energies count from the lowest, in DFT, of a few forms of the layer alone, among them any lower one that it had itself made. These reactions were searched, unless a note says otherwise: up to three sorts with the face itself, at the roomiest places that the layer leaves, and the likeliest of a few sorts of attack on the inhibitor. For each, the precursor was lowered into the layer from up to 32 starts, held with its bonds half made, and annealed. The lowest structures were climbed to saddles, or scanned along those bonds. Where the top was low, the precursor was also drawn back out by stages, to look for a higher point on its way in. DFT then converged the best path's top and its products, but didn't follow the path between them. A saddle has a negative curvature in DFT along the reacting bonds, and may have soft unstable motions besides. Where none was reached, the top is a structure that springs held, without the springs' energy, which can lie above or below the true saddle. Where the way in has a top too, the values are for the one whose free energy at 500 K is estimated to be higher, and each rate takes whichever is higher by its own method and temperature. A second learned potential also annealed some of the best structures, and its structure is used where DFT found that clearly lower. A lower pose or path, or another reaction altogether, may exist.", "states": "All of these are r²SCAN+rVV10's, unless a key names another method. An atom's number is its place in the cell, and a bonded neighbour is any atom within about 1.3 times the sum of the covalent radii, which at a saddle can be a mere contact. Energies count from the surface before the step, with any arriving gas far away. A slab's gap and edges are those of the whole thin slab at its k-points, surface states and underside included, so they aren't the material's own. The dipole is the whole cell's, and is positive where its positive end is on top. The room above a site is the mean distance to the inhibitors' nearest heavy atom from points 1.5, 3 and 4.5 Å above it, each counted up to 6 Å. Positions are those of the precursor and the atoms that hold it, with the vacuum along +z.", "rates": "Rates are by transition-state theory, from each named method's energies on r²SCAN+rVV10's structures, with a value for each temperature. The spread is the range of the methods' logarithms. rev-vdW-DF2 and optB88-vdW are close kin, so their agreement shows little. Gases are ideal, with their translation, rigid rotation, symmetry number and spin. Calculated vibrations are r²SCAN+rVV10's harmonic ones, of the whole molecule and of the surface's light atoms that it engages. A small imaginary one counts as real, and any under 50 cm⁻¹ is raised to that. Estimated vibrations come from a rule of ours, which turns a gas's rigid motions into soft vibrations and is fitted to calculated ones, so their prefactors are only typical ones. On 919 calculated states, most of them outside that fit, it misses the free energy's thermal part by 12% on average (about 13-fold in a rate at 280 °C), and by far more with bulky ligands, so it's shifted to match a like calculated state where there is one. Every site is taken to cover 0.2 nm², to match the calculated one, to ignore its neighbours and to trap each molecule that strikes it while it's empty. Desorption follows from that by detailed balance. “At once” marks a constant over kT/h, about 10¹³ s⁻¹, where this theory fails and no spread is given. A reaction's rate is how fast an unreacted site is converted for good, if that were its only reaction. A product can fall back until its by-product leaves, or until a further step uses it up, which is assumed to take a second. Only the time that a site spends unreacted is counted, so a rate can exceed that step's. The rate includes the wait for a molecule, so it can't exceed the collisions, and methods that all reach that limit may still differ on the barrier. Tunnelling, other conformers and a weakly bound molecule's free gliding are left out, so the spread isn't the whole error. These are single steps on an ideal face, and not rates of growth."}, "known_errors": ["This method's transition states missed our check against measurements: r²SCAN+rVV10 put 18 of 19, mostly of small molecules on silicon and metals, lower against the gas than experiments do, and was off by 0.38 eV on average (76% of their mean size, or 3.7 decades in a rate at 250 °C), and rev-vdW-DF2 by 0.30 eV (59%). A second check judged r²SCAN+rVV10's mean errors by pass marks that we fixed beforehand. Its measurements are mostly of small molecules, and its desorptions mostly of weakly bound ones, near 200 K. The 55 free-energy barriers to desorption from metals were 22% off, mostly too high, which passes, but is no better than guessing one value for all (rev-vdW-DF2 was 30% off, mostly too low, and misses). Without Au and Ag r²SCAN+rVV10's error is 32%, which would miss. The 31 on bare oxides and graphite were 18% off, which passes (rev-vdW-DF2 was 29% off, and misses). The 20 prefactors of desorption were 1.5 decades off, mostly too high, which only just passes, but is no better than guessing one value for all. The 16 free-energy barriers to a first reaction on metals were 26% off, mostly too low, which misses (rev-vdW-DF2 was 26% off, mostly too low, and misses). The 14 free-energy barriers to a layer's decomposition on metals were 51% off, mostly too high, which misses, and is no better than guessing one value for all (rev-vdW-DF2 was 50% off, and misses). The worst was four times too high, in a perfect layer that left its fragments no free site, and 3 more layers gave no value. The 10 chances that a precursor reacts at a collision were 4.2 decades off, too high in 8, which misses, and is no better than guessing one value for all (rev-vdW-DF2 was 4.0 decades off, too high in 8, and misses). About half of those references are our estimates from the dose that saturates a face, whereas the calculation is for its best site. The 12 chances that H₂ or CH₄ reacts at a collision with a metal were 1.6 decades off, too high in 12, which passes (rev-vdW-DF2 was 1.0 decades off, too high in 10, and passes). The 43 full layers' densities were 27% off, which misses. On metals the outcome was right for 42 of 43 molecules that react on heating, and 18 of 27 that leave whole, which misses. Another 5 of its slowest cases hadn't ended. No rate was checked for a precursor of Mo, Ru or Hf, on a native oxide, or for any precursor on a layer.", "The layer is one packing in a small periodic cell, on an ideal slab, and a missing molecule repeats in every cell. A real layer has a range of gaps, and boundaries and dirt, and can spread aside to make room. A co-reactant can also change it, as by hydrolysing a silane's remaining ligands. So these numbers don't say whether a real film grows. No barrier in a layer has been checked against a measurement.", "Forty cases on layers were searched again, from another seed and with twice the effort. In r²SCAN+rVV10, 76 bound states moved by 0.06 eV on average (5% of the binding), and three were lower by 0.2 to 0.9 eV. 126 reactions' tops moved by 0.15 eV (13% of their mean distance from the gas's level): 12 were lower by 0.2 to 1.3 eV, and 14 higher by 0.2 to 1.0. So the fastest rate at 250 °C moved over a hundredfold on 17 of 75 faces. Both searches share their potentials and their rules for sites, and can miss the same path.", "Outside the rates, energies are electronic ones, extrapolated to no smearing, with no zero-point, thermal or entropy terms and no spin–orbit coupling. They hold for this slab and coverage, and the slab's size wasn't varied for this case.", "These are calculated steps on ideal slabs, and no forecast of whether or where a film grows, even where the methods agree. A rule that we built on such steps called 22 of 50 published cases of selective deposition rightly (44%), where always saying “no selectivity” gets 25.", "The Al₂O₃ slab isn't in its lowest form. The values here count from the slab as it was prepared, unless they say otherwise."], "doubts": ["This is one patch of 1.1 nm² of one glass, whose sites differ from each other and from other patches'."], "on_the_full_layer": {"doubts": ["Some of these results are doubtful; see the notes after them."], "the_layer_alone": {"room_above_the_roomiest_site_Å": 3.6, "gap_eV": {"r²SCAN+rVV10": 4.61, "HSE06-D3(BJ)": 5.61}, "band_edges_from_the_vacuum_eV": {"r²SCAN+rVV10": {"highest_filled": -6.04, "lowest_empty": -1.43}, "HSE06-D3(BJ)": {"highest_filled": -6.81, "lowest_empty": -1.21}}, "dipole_e_Å": 0.17}, "binding": {"value": {"quantity": "adsorption energy of the whole precursor, which is negative where it binds", "eV": {"r²SCAN+rVV10": -0.61, "HSE06-D3(BJ)": -0.71, "optB88-vdW": -0.76, "rev-vdW-DF2": -0.5, "ωB97M-V": -0.67}, "agreement": "The slab's 5 methods with dispersion agree on the sign, and span 0.26 eV, or 43% of r²SCAN+rVV10's value."}, "held_by": "no bond or hydrogen bond, going by distances", "shortest_distances_Å": {"its O to an inhibitor's H": 2.31}, "height_of_its_Mo_above_the_undisturbed_layer's_highest_heavy_atom_Å": -1.1, "bader_charge_of_the_bound_molecule_e": -0.01}, "reactions": [{"sort": "exchange of its Cl with the face's O–H", "equation": "O–H* + MoO₂Cl₂ → O–MoO₂Cl* + HCl"}, {"sort": "an attack across the B–O bond that anchors the inhibitor", "equation": "O–[C₆H₁₂BO₂]* + MoO₂Cl₂ → O–MoO₂Cl* + [C₆H₁₂BO₂]Cl", "outcome": "DFT converged a saddle. On the way in between the inhibitors, the potential found no hump that lay above both its own top of the reaction and a level 1.1 eV under the gas.", "doubts": ["Some of these results are doubtful; see the notes after them."], "values": [{"quantity": "energy of the saddle, from the layer and the gas apart", "eV": {"r²SCAN+rVV10": 0.23, "HSE06-D3(BJ)": 0.18, "optB88-vdW": 0.1, "rev-vdW-DF2": 0.43, "ωB97M-V": 0.14}, "agreement": "The slab's 5 methods with dispersion agree on the sign, and span 0.33 eV, or 143% of r²SCAN+rVV10's value."}, {"quantity": "barrier, from the bound precursor to the saddle", "eV": {"r²SCAN+rVV10": 0.84, "HSE06-D3(BJ)": 0.9, "optB88-vdW": 0.86, "rev-vdW-DF2": 0.93, "ωB97M-V": 0.81}, "agreement": "The slab's 5 methods with dispersion span 0.12 eV, or 14% of r²SCAN+rVV10's value."}, {"quantity": "reaction energy with all the products on the surface, from the layer and the gas apart", "eV": {"r²SCAN+rVV10": 0.0, "HSE06-D3(BJ)": -0.09, "optB88-vdW": -0.18, "rev-vdW-DF2": 0.17, "ωB97M-V": -0.11}, "agreement": "The slab's 5 methods with dispersion disagree on the sign, and span 0.35 eV."}, {"quantity": "reaction energy with its last product in the gas, from the layer and the gas apart", "eV": {"r²SCAN+rVV10": 0.56, "HSE06-D3(BJ)": 0.33, "optB88-vdW": 0.65, "rev-vdW-DF2": 0.53, "ωB97M-V": 0.65}, "agreement": "The slab's 5 methods with dispersion agree on the sign, and span 0.32 eV, or 57% of r²SCAN+rVV10's value."}], "states": [{"state": "the reaction's top", "energy_eV": 0.23, "lengths_Å": {"B109–Cl175": 1.77, "Mo172–O107": 1.86, "B109–O107": 2.2, "Mo172–Cl175": 3.9}, "height_of_its_Mo_above_the_undisturbed_layer's_highest_heavy_atom_Å": -4.1, "bonded_neighbours_Å": {"O107": "Mo172 1.86, Al73 1.89", "B109": "O110 1.36, O117 1.38, Cl175 1.77", "Mo172": "O173 1.69, O174 1.69, O107 1.86, Cl176 2.33", "Cl175": "B109 1.77"}, "bader_charges_e": {"O107": -1.27, "B109": 2.32, "Mo172": 2.57, "Cl175": -0.73}, "gap_eV": {"r²SCAN+rVV10": 3.39, "HSE06-D3(BJ)": 4.52}, "dipole_e_Å": 0.12}, {"state": "the products on the surface", "energy_eV": 0.0, "lengths_Å": {"B109–Cl175": 1.75, "Mo172–O107": 1.81, "B109–O107": 2.99, "Mo172–Cl175": 4.2}, "height_of_its_Mo_above_the_undisturbed_layer's_highest_heavy_atom_Å": -4.2, "bonded_neighbours_Å": {"O107": "Mo172 1.81, Al73 1.92", "B109": "O117 1.34, O110 1.36, Cl175 1.75", "Mo172": "O173 1.69, O174 1.70, O107 1.81, Cl176 2.28", "Cl175": "B109 1.75"}, "bader_charges_e": {"O107": -1.22, "B109": 2.32, "Mo172": 2.56, "Cl175": -0.73}, "gap_eV": {"r²SCAN+rVV10": 3.4, "HSE06-D3(BJ)": 4.49}, "dipole_e_Å": 0.1}, {"state": "the surface without what leaves", "energy_eV": 0.56, "lengths_Å": {"Mo172–O107": 1.81}, "height_of_its_Mo_above_the_undisturbed_layer's_highest_heavy_atom_Å": -3.6, "bonded_neighbours_Å": {"O107": "Mo172 1.81, Al73 1.85", "Mo172": "O174 1.69, O173 1.70, O107 1.81, Cl176 2.27"}, "bader_charges_e": {"O107": -1.25, "Mo172": 2.58}, "gap_eV": {"r²SCAN+rVV10": 3.48, "HSE06-D3(BJ)": 4.57}, "dipole_e_Å": -0.37}], "positions_Å": {"the reaction's top": "Al73 2.85 8.32 14.92; O107 3.15 8.38 16.79; B109 1.53 9.06 18.12; O110 0.50 8.20 17.92; O117 2.35 8.73 19.18; Mo172 4.63 8.55 17.90; O173 5.41 9.88 17.21; O174 5.60 7.22 17.53; Cl175 1.39 10.66 17.37; Cl176 5.18 8.92 20.14"}, "notes_on_the_results": {"doubts": ["Its saddle wasn't followed down to the reactants and the products."]}}], "rates": {"celsius": [250, 400, 550], "gas_pressure_Pa": 10, "log10_collisions_with_a_site_per_second": [4.2, 4.2, 4.1], "the_whole_molecule": {"vibrations": "estimated", "entropy_of_adsorption_J_per_mol_K_at_400_C_and_1_bar": -163, "desorption": {"log10_prefactor_per_second_at_400_C": 16.4, "arrhenius_activation_energy_eV_at_400_C": {"r²SCAN+rVV10": 0.46, "optB88-vdW": 0.62, "HSE06-D3(BJ)": 0.57, "ωB97M-V": 0.52}, "log10_rate_constant_per_second": {"r²SCAN+rVV10": [12.0, 13.0, "at once"], "rev-vdW-DF2": [13.0, "at once", "at once"], "optB88-vdW": [10.4, 11.8, 12.6], "HSE06-D3(BJ)": [10.9, 12.2, 12.9], "ωB97M-V": [11.4, 12.5, 13.2], "spread": [2.6, null, null]}}, "log10_share_of_sites_taken_if_it_did_not_react": {"r²SCAN+rVV10": [-7.7, -8.8, -9.5], "rev-vdW-DF2": [-8.8, -9.6, -10.1], "optB88-vdW": [-6.2, -7.6, -8.5], "HSE06-D3(BJ)": [-6.7, -8.0, -8.8], "ωB97M-V": [-7.1, -8.4, -9.1], "spread": [2.6, 2.0, 1.6]}}, "reactions": [{"equation": "O–H* + MoO₂Cl₂ → O–MoO₂Cl* + HCl"}, {"equation": "O–[C₆H₁₂BO₂]* + MoO₂Cl₂ → O–MoO₂Cl* + [C₆H₁₂BO₂]Cl, where the inhibitor's group is in square brackets", "vibrations": "calculated and estimated", "over_its_transition_state_from_the_bound_molecule": {"log10_prefactor_per_second_at_400_C": 11.6, "arrhenius_activation_energy_eV_at_400_C": {"r²SCAN+rVV10": 0.81, "rev-vdW-DF2": 0.9, "optB88-vdW": 0.84, "HSE06-D3(BJ)": 0.87, "ωB97M-V": 0.79}, "log10_rate_constant_per_second": {"r²SCAN+rVV10": [3.8, 5.5, 6.6], "rev-vdW-DF2": [2.9, 4.8, 6.0], "optB88-vdW": [3.5, 5.3, 6.4], "HSE06-D3(BJ)": [3.2, 5.0, 6.2], "ωB97M-V": [4.0, 5.7, 6.7], "spread": [1.1, 0.9, 0.7]}}, "log10_reverse_rate_constant_per_second": {"r²SCAN+rVV10": [10.4, 11.0, 11.4], "rev-vdW-DF2": [10.2, 10.8, 11.3], "optB88-vdW": [10.0, 10.7, 11.2], "HSE06-D3(BJ)": [10.0, 10.7, 11.2], "ωB97M-V": [10.2, 10.9, 11.3], "spread": [0.4, 0.3, 0.2]}, "desorption_of_its_by_product": {"log10_rate_constant_per_second": {"r²SCAN+rVV10": ["at once", "at once", "at once"], "rev-vdW-DF2": ["at once", "at once", "at once"], "optB88-vdW": [12.4, "at once", "at once"], "HSE06-D3(BJ)": ["at once", "at once", "at once"], "ωB97M-V": ["at once", "at once", "at once"]}}, "log10_chance_that_a_colliding_molecule_reacts_before_it_leaves": {"r²SCAN+rVV10": [-8.2, -7.5, -7.0], "rev-vdW-DF2": [-10.1, -9.0, -8.2], "optB88-vdW": [-6.9, -6.5, -6.2], "HSE06-D3(BJ)": [-7.8, -7.1, -6.7], "ωB97M-V": [-7.4, -6.8, -6.5], "spread": [3.2, 2.5, 2.0]}, "log10_rate_per_site_per_second_if_it_were_the_only_reaction": {"r²SCAN+rVV10": [-4.0, -3.3, -2.9], "rev-vdW-DF2": [-5.9, -4.8, -4.1], "optB88-vdW": [-2.7, -2.4, -2.1], "HSE06-D3(BJ)": [-3.5, -3.0, -2.6], "ωB97M-V": [-3.2, -2.7, -2.3], "spread": [3.2, 2.4, 2.0]}}]}, "notes_on_the_results": {"doubts": ["D3's coefficients for Mo switch near these structures, by a step of about 0.13 eV for each such atom, so HSE06-D3(BJ)'s values are less sure."]}}, "on_the_layer_with_one_molecule_missing": {"the_layer_alone": {"room_above_the_roomiest_site_Å": 3.9, "gap_eV": {"r²SCAN+rVV10": 4.67, "HSE06-D3(BJ)": 5.74}, "band_edges_from_the_vacuum_eV": {"r²SCAN+rVV10": {"highest_filled": -6.28, "lowest_empty": -1.61}, "HSE06-D3(BJ)": {"highest_filled": -7.12, "lowest_empty": -1.39}}, "dipole_e_Å": 0.07}, "binding": {"doubts": ["Some of these results are doubtful; see the notes after them."], "value": {"quantity": "adsorption energy of the whole precursor, which is negative where it binds", "eV": {"r²SCAN+rVV10": -1.48, "HSE06-D3(BJ)": -1.64, "optB88-vdW": -1.4, "rev-vdW-DF2": -1.15, "ωB97M-V": -1.58}, "agreement": "The slab's 5 methods with dispersion agree on the sign, and span 0.49 eV, or 33% of r²SCAN+rVV10's value."}, "held_by": "bonding of its Mo to the face's O, hydrogen bonding of its O to the face's H and hydrogen bonding of its Cl to the face's H", "shortest_distances_Å": {"its Cl to the face's H": 2.4, "its O to the face's H": 2.01, "its Mo to the face's O": 2.11}, "height_of_its_Mo_above_the_undisturbed_layer's_highest_heavy_atom_Å": -2.0, "bader_charge_of_the_bound_molecule_e": -0.15, "changes_among_the_surface's_own_bonds": "O69–H107 formed, and O79–H107 parted", "notes_on_the_results": {"doubts": ["A proton of the surface has already moved in the bound state, from which no path was searched, so a barrier from it is an upper limit, and a rate that waits on it a lower one."]}}, "reactions": [{"sort": "exchange of its Cl with the face's O–H", "equation": "O–H* + MoO₂Cl₂ → O–MoO₂Cl* + HCl", "outcome": "DFT converged a saddle, which in the learned potential leads from the whole precursor to the products. On the way in between the inhibitors, the potential found no hump that lay above both its own top of the reaction and a level 1.1 eV under the gas.", "values": [{"quantity": "energy of the saddle, from the layer and the gas apart", "eV": {"r²SCAN+rVV10": -0.57, "HSE06-D3(BJ)": -0.63, "optB88-vdW": -0.56, "rev-vdW-DF2": -0.34, "ωB97M-V": -0.49}, "agreement": "The slab's 5 methods with dispersion agree on the sign, and span 0.29 eV, or 51% of r²SCAN+rVV10's value."}, {"quantity": "barrier, from the bound precursor to the saddle", "eV": {"r²SCAN+rVV10": 0.91, "HSE06-D3(BJ)": 1.01, "optB88-vdW": 0.84, "rev-vdW-DF2": 0.82, "ωB97M-V": 1.09}, "agreement": "The slab's 5 methods with dispersion span 0.27 eV, or 30% of r²SCAN+rVV10's value."}, {"quantity": "reaction energy with all the products on the surface, from the layer and the gas apart", "eV": {"r²SCAN+rVV10": -1.59, "HSE06-D3(BJ)": -1.67, "optB88-vdW": -1.6, "rev-vdW-DF2": -1.35, "ωB97M-V": -1.55}, "agreement": "The slab's 5 methods with dispersion agree on the sign, and span 0.32 eV, or 20% of r²SCAN+rVV10's value."}, {"quantity": "reaction energy with its last product in the gas, from the layer and the gas apart", "eV": {"r²SCAN+rVV10": -0.76, "HSE06-D3(BJ)": -0.92, "optB88-vdW": -0.79, "rev-vdW-DF2": -0.62, "ωB97M-V": -0.82}, "agreement": "The slab's 5 methods with dispersion agree on the sign, and span 0.30 eV, or 39% of r²SCAN+rVV10's value."}], "states": [{"state": "the reaction's top", "energy_eV": -0.57, "lengths_Å": {"H106–Cl155": 1.49, "Mo152–O105": 1.92, "O105–H106": 1.31, "Mo152–Cl155": 2.84}, "height_of_its_Mo_above_the_undisturbed_layer's_highest_heavy_atom_Å": -1.9, "other_changes_among_the_surface's_own_bonds": "O69–H107 formed, and O79–H107 parted", "bonded_neighbours_Å": {"O105": "Al75 1.82, Mo152 1.92", "H106": "Cl155 1.49", "Mo152": "O154 1.68, O153 1.69, O105 1.92, Cl156 2.28, Cl155 2.84", "Cl155": "H106 1.49, Mo152 2.84"}, "bader_charges_e": {"O105": -1.29, "H106": 0.5, "Mo152": 2.57, "Cl155": -0.57}, "gap_eV": {"r²SCAN+rVV10": 2.99, "HSE06-D3(BJ)": 4.15}, "dipole_e_Å": -0.53}, {"state": "the products on the surface", "energy_eV": -1.59, "lengths_Å": {"H106–Cl155": 1.67, "Mo152–O105": 1.8, "O105–H106": 3.79, "Mo152–Cl155": 5.06}, "height_of_its_Mo_above_the_undisturbed_layer's_highest_heavy_atom_Å": -1.9, "other_changes_among_the_surface's_own_bonds": "O69–H107 formed, and O79–H107 parted", "bonded_neighbours_Å": {"O105": "Mo152 1.80, Al75 1.80", "H106": "O132 1.11, Cl155 1.67", "Mo152": "O154 1.70, O153 1.70, O105 1.80, Cl156 2.29", "Cl155": "H106 1.67, Al89 2.35"}, "bader_charges_e": {"O105": -1.22, "H106": 0.61, "Mo152": 2.58, "Cl155": -0.73}, "gap_eV": {"r²SCAN+rVV10": 3.19, "HSE06-D3(BJ)": 4.29}, "dipole_e_Å": -0.07}, {"state": "the surface without what leaves", "energy_eV": -0.76, "lengths_Å": {"Mo152–O105": 1.81}, "height_of_its_Mo_above_the_undisturbed_layer's_highest_heavy_atom_Å": -1.9, "other_changes_among_the_surface's_own_bonds": "O69–H107 formed, and O79–H107 parted", "bonded_neighbours_Å": {"O105": "Al75 1.80, Mo152 1.81", "Mo152": "O154 1.69, O153 1.70, O105 1.81, Cl156 2.29"}, "bader_charges_e": {"O105": -1.24, "Mo152": 2.58}, "gap_eV": {"r²SCAN+rVV10": 3.42, "HSE06-D3(BJ)": 4.53}, "dipole_e_Å": -0.39}], "positions_Å": {"the reaction's top": "Al75 9.12 2.47 15.73; O105 9.76 2.59 17.43; H106 9.23 3.51 18.21; Mo152 9.81 1.39 18.92; O153 10.56 0.06 18.19; O154 8.29 0.82 19.35; Cl155 8.79 3.97 19.56; Cl156 11.11 1.73 20.76"}, "notes_on_the_results": {"doubts": ["Bonds that the equation doesn't show have changed in the products on the surface (H106–O132 formed), and its energy includes that."]}}, {"sort": "an attack across the B–O bond that anchors the inhibitor", "equation": "O–[C₆H₁₂BO₂]* + MoO₂Cl₂ → O–MoOCl₂(O[C₆H₁₂BO₂])*", "outcome": "DFT converged a saddle, which in the learned potential leads from the whole precursor to the products. On the way in between the inhibitors, the potential found no hump that lay above both its own top of the reaction and a level 1.1 eV under the gas.", "values": [{"quantity": "energy of the saddle, from the layer and the gas apart", "eV": {"r²SCAN+rVV10": 0.54, "HSE06-D3(BJ)": 0.71, "optB88-vdW": 0.6, "rev-vdW-DF2": 0.79, "ωB97M-V": 0.73}, "agreement": "The slab's 5 methods with dispersion agree on the sign, and span 0.25 eV, or 46% of r²SCAN+rVV10's value."}, {"quantity": "barrier, from the bound precursor to the saddle", "eV": {"r²SCAN+rVV10": 2.02, "HSE06-D3(BJ)": 2.35, "optB88-vdW": 2.0, "rev-vdW-DF2": 1.95, "ωB97M-V": 2.31}, "agreement": "The slab's 5 methods with dispersion span 0.40 eV, or 20% of r²SCAN+rVV10's value."}, {"quantity": "reaction energy with all the products on the surface, from the layer and the gas apart", "eV": {"r²SCAN+rVV10": -0.43, "HSE06-D3(BJ)": -0.31, "optB88-vdW": -0.32, "rev-vdW-DF2": -0.12, "ωB97M-V": -0.3}, "agreement": "The slab's 5 methods with dispersion agree on the sign, and span 0.31 eV, or 72% of r²SCAN+rVV10's value."}], "states": [{"state": "the reaction's top", "energy_eV": 0.54, "lengths_Å": {"B131–O153": 1.47, "Mo152–O100": 2.25, "B131–O100": 1.96}, "height_of_its_Mo_above_the_undisturbed_layer's_highest_heavy_atom_Å": -2.1, "other_changes_among_the_surface's_own_bonds": "O69–H107 formed, and O79–H107 parted", "bonded_neighbours_Å": {"O100": "Al84 1.87, Al75 1.93, Mo152 2.25", "B131": "O132 1.38, O139 1.39, O153 1.47", "Mo152": "O154 1.69, O153 1.81, O105 2.08, O100 2.25, Cl155 2.30, Cl156 2.41", "O153": "B131 1.47, Mo152 1.81"}, "bader_charges_e": {"O100": -1.52, "B131": 2.4, "Mo152": 2.61, "O153": -1.16}, "gap_eV": {"r²SCAN+rVV10": 1.92, "HSE06-D3(BJ)": 2.98}, "dipole_e_Å": -0.56}, {"state": "the products on the surface", "energy_eV": -0.43, "lengths_Å": {"B131–O153": 1.38, "Mo152–O100": 1.94, "B131–O100": 3.4}, "height_of_its_Mo_above_the_undisturbed_layer's_highest_heavy_atom_Å": -2.2, "other_changes_among_the_surface's_own_bonds": "O69–H107 formed, and O79–H107 parted", "bonded_neighbours_Å": {"O100": "Al84 1.85, Al75 1.97, Mo152 1.94", "B131": "O132 1.35, O139 1.36, O153 1.38", "Mo152": "O154 1.68, O153 1.83, O100 1.94, O105 2.16, Cl155 2.33, Cl156 2.51", "O153": "B131 1.38, Mo152 1.83"}, "bader_charges_e": {"O100": -1.4, "B131": 2.41, "Mo152": 2.71, "O153": -1.25}, "gap_eV": {"r²SCAN+rVV10": 2.05, "HSE06-D3(BJ)": 3.0}, "dipole_e_Å": -0.59}]}], "rates": {"celsius": [250, 400, 550], "gas_pressure_Pa": 10, "log10_collisions_with_a_site_per_second": [4.2, 4.2, 4.1], "the_whole_molecule": {"vibrations": "estimated", "entropy_of_adsorption_J_per_mol_K_at_400_C_and_1_bar": -200, "desorption": {"log10_prefactor_per_second_at_400_C": 18.4, "arrhenius_activation_energy_eV_at_400_C": {"r²SCAN+rVV10": 1.46, "rev-vdW-DF2": 1.14, "optB88-vdW": 1.38, "HSE06-D3(BJ)": 1.62, "ωB97M-V": 1.56}, "log10_rate_constant_per_second": {"r²SCAN+rVV10": [4.2, 7.4, 9.4], "rev-vdW-DF2": [7.4, 9.9, 11.4], "optB88-vdW": [5.0, 8.0, 9.9], "HSE06-D3(BJ)": [2.7, 6.2, 8.4], "ωB97M-V": [3.3, 6.7, 8.8], "spread": [4.7, 3.7, 3.0]}}, "log10_share_of_sites_taken_if_it_did_not_react": {"r²SCAN+rVV10": [-0.3, -3.3, -5.3], "rev-vdW-DF2": [-3.2, -5.7, -7.3], "optB88-vdW": [-0.9, -3.9, -5.8], "HSE06-D3(BJ)": [0.0, -2.1, -4.3], "ωB97M-V": [0.0, -2.5, -4.7], "spread": [3.2, 3.6, 3.0]}}, "reactions": [{"equation": "O–H* + MoO₂Cl₂ → O–MoO₂Cl* + HCl", "vibrations": "calculated and estimated", "over_its_transition_state_from_the_bound_molecule": {"log10_prefactor_per_second_at_400_C": 13.2, "arrhenius_activation_energy_eV_at_400_C": {"r²SCAN+rVV10": 0.91, "rev-vdW-DF2": 0.82, "optB88-vdW": 0.84, "HSE06-D3(BJ)": 1.01, "ωB97M-V": 1.09}, "log10_rate_constant_per_second": {"r²SCAN+rVV10": [4.5, 6.4, 7.6], "rev-vdW-DF2": [5.3, 7.1, 8.2], "optB88-vdW": [5.1, 6.9, 8.1], "HSE06-D3(BJ)": [3.5, 5.6, 7.0], "ωB97M-V": [2.7, 5.1, 6.6], "spread": [2.6, 2.0, 1.6]}}, "log10_reverse_rate_constant_per_second": {"r²SCAN+rVV10": [3.0, 5.3, 6.7], "rev-vdW-DF2": [3.0, 5.3, 6.7], "optB88-vdW": [2.8, 5.1, 6.6], "HSE06-D3(BJ)": [2.8, 5.1, 6.6], "ωB97M-V": [2.6, 4.9, 6.5], "spread": [0.4, 0.4, 0.2]}, "desorption_of_its_by_product": {"log10_prefactor_per_second_at_400_C": 16.1, "arrhenius_activation_energy_eV_at_400_C": {"r²SCAN+rVV10": 0.79, "rev-vdW-DF2": 0.7, "optB88-vdW": 0.77, "HSE06-D3(BJ)": 0.72, "ωB97M-V": 0.71}, "log10_rate_constant_per_second": {"r²SCAN+rVV10": [8.5, 10.2, 11.3], "rev-vdW-DF2": [9.4, 10.9, 11.8], "optB88-vdW": [8.7, 10.3, 11.4], "HSE06-D3(BJ)": [9.2, 10.7, 11.7], "ωB97M-V": [9.3, 10.8, 11.8], "spread": [0.9, 0.7, 0.5]}}, "log10_chance_that_a_colliding_molecule_reacts_before_it_leaves": {"r²SCAN+rVV10": [-0.2, -1.1, -1.8], "rev-vdW-DF2": [-2.1, -2.8, -3.2], "optB88-vdW": [-0.3, -1.1, -1.8], "HSE06-D3(BJ)": [-0.1, -0.7, -1.4], "ωB97M-V": [-0.7, -1.6, -2.2], "spread": [2.0, 2.1, 1.8]}, "log10_rate_per_site_per_second_if_it_were_the_only_reaction": {"r²SCAN+rVV10": [3.9, 3.1, 2.4], "rev-vdW-DF2": [2.1, 1.4, 0.9], "optB88-vdW": [3.9, 3.0, 2.3], "HSE06-D3(BJ)": [3.4, 3.5, 2.7], "ωB97M-V": [2.7, 2.5, 1.9], "spread": [1.8, 2.1, 1.8]}}, {"equation": "O–[C₆H₁₂BO₂]* + MoO₂Cl₂ → O–MoOCl₂(O[C₆H₁₂BO₂])*, where the inhibitor's group is in square brackets", "note": "By r²SCAN+rVV10 at 250 °C its product mostly falls back, so its rate rests on the assumed further step, and would be higher if that is quicker.", "vibrations": "estimated", "over_its_transition_state_from_the_bound_molecule": {"log10_prefactor_per_second_at_400_C": 13.2, "log10_rate_constant_per_second": {"r²SCAN+rVV10": [-6.8, -2.3, 0.5], "rev-vdW-DF2": [-6.1, -1.8, 1.0], "optB88-vdW": [-6.6, -2.2, 0.6], "HSE06-D3(BJ)": [-9.9, -4.8, -1.5], "ωB97M-V": [-9.6, -4.5, -1.3], "spread": [3.8, 3.0, 2.5]}}, "log10_rate_per_site_per_second_if_it_were_the_only_reaction": {"r²SCAN+rVV10": [-10.4, -11.1, -11.7], "rev-vdW-DF2": [-13.1, -13.4, -13.6], "optB88-vdW": [-11.3, -11.9, -12.4], "HSE06-D3(BJ)": [-12.8, -12.0, -12.5], "ωB97M-V": [-12.4, -12.1, -12.5], "spread": [2.7, 2.3, 1.9]}}]}}, "run_times": ["annealing of the layer with the learned potential PET-MAD and D3(BJ), 2 runs (151 to 171 atoms): 405 to 429 s each on 16 vCPUs (AMD EPYC, Intel Xeon).", "search for the precursor's poses on the layer with the learned potential PET-MAD and D3(BJ), 2 runs (156 to 176 atoms): 978 to 1,151 s each on 16 vCPUs (AMD EPYC).", "search for the precursor's reaction in the layer with the learned potential PET-MAD and D3(BJ), 4 runs (156 to 176 atoms): 2,990 to 4,711 s each on 16 vCPUs (AMD EPYC, Intel Xeon).", "r²SCAN+rVV10 relaxation of a molecule in the DFT code, with the learned potential PET-MAD choosing the steps, 3 runs (2 to 22 atoms): 15 to 93 s each on 8 vCPUs (AMD EPYC, Intel Xeon).", "r²SCAN+rVV10 single point of a molecule in the DFT code, with a search for lower electronic states, 3 runs (2 to 22 atoms): 16 to 112 s each on 8 vCPUs (AMD EPYC, Intel Xeon).", "r²SCAN+rVV10 relaxation, with the learned potential PET-MAD choosing the steps, 19 runs (151 to 176 atoms): 25 to 181 s each on 16 vCPUs (AMD EPYC, Intel Xeon).", "anneals by molecular dynamics, and relaxations with a learned potential, and not DFT, 7 runs (156 to 176 atoms): 129 to 214 s each on one shared H100.", "r²SCAN+rVV10 single point, with a search for lower electronic states, 15 runs (151 to 176 atoms): 54 to 272 s each on 16 vCPUs (AMD EPYC, Intel Xeon).", "r²SCAN+rVV10 search for a saddle in the DFT code, with the learned potential PET-MAD choosing the steps, 4 runs (156 to 176 atoms): 64 to 435 s each on 16 vCPUs (AMD EPYC, Intel Xeon).", "rev-vdW-DF2 single point, with a search for lower electronic states, 2 runs (151 to 171 atoms): 36 to 212 s each on 16 vCPUs (AMD EPYC, Intel Xeon).", "optB88-vdW single point, with a search for lower electronic states, 2 runs (151 to 171 atoms): 48 to 108 s each on 16 vCPUs (AMD EPYC, Intel Xeon).", "HSE06-D3(BJ) single point, with a search for lower electronic states, 2 runs (151 to 171 atoms): 320 to 359 s each on 16 vCPUs (Intel Xeon).", "ωB97M-V single point, with a search for lower electronic states, 2 runs (151 to 171 atoms): 982 to 1,011 s each on 16 vCPUs (Intel Xeon).", "rev-vdW-DF2 single point of a molecule in the DFT code, with a search for lower electronic states, 3 runs (2 to 22 atoms): 15 to 75 s each on 8 vCPUs (AMD EPYC, Intel Xeon).", "optB88-vdW single point of a molecule in the DFT code, with a search for lower electronic states, 3 runs (2 to 22 atoms): 11 to 79 s each on 8 vCPUs (AMD EPYC, Intel Xeon).", "HSE06-D3(BJ) single point of a molecule in the DFT code, with a search for lower electronic states, 2 runs (2 to 5 atoms): 14 to 23 s each on 8 vCPUs (AMD EPYC).", "ωB97M-V single point of a molecule in the DFT code, with a search for lower electronic states, 2 runs (2 to 5 atoms): 35 to 38 s each on 8 vCPUs (AMD EPYC).", "HSE06-D3(BJ) single point of a molecule in the DFT code, with a search for lower electronic states (22 atoms): 29 s on 16 vCPUs (AMD EPYC).", "ωB97M-V single point of a molecule in the DFT code, with a search for lower electronic states (22 atoms): 68 s on 16 vCPUs (AMD EPYC).", "rev-vdW-DF2 single points on 7 structures in the DFT code, with a search for lower electronic states (176 atoms): 834 s on 16 vCPUs (Intel Xeon).", "optB88-vdW single points on 7 structures in the DFT code, with a search for lower electronic states (176 atoms): 669 s on 16 vCPUs (Intel Xeon).", "HSE06-D3(BJ) single points on 7 structures in the DFT code, with a search for lower electronic states (176 atoms): 1,700 s on 16 vCPUs (Intel Xeon).", "ωB97M-V single points on 7 structures in the DFT code, with a search for lower electronic states (176 atoms): 4,481 s on 16 vCPUs (AMD EPYC).", "r²SCAN+rVV10 force constants by finite differences in the DFT code, 4 runs (151 to 176 atoms): 632 to 1,406 s each on 16 vCPUs (AMD EPYC, Intel Xeon).", "r²SCAN+rVV10 force constants by finite differences in the DFT code (5 atoms): 143 s on 8 vCPUs (AMD EPYC).", "rev-vdW-DF2 single points on 6 structures in the DFT code, with a search for lower electronic states (156 atoms): 340 s on 16 vCPUs (Intel Xeon).", "optB88-vdW single points on 6 structures in the DFT code, with a search for lower electronic states (156 atoms): 507 s on 16 vCPUs (Intel Xeon).", "HSE06-D3(BJ) single points on 6 structures in the DFT code, with a search for lower electronic states (156 atoms): 1,409 s on 16 vCPUs (Intel Xeon).", "ωB97M-V single points on 6 structures in the DFT code, with a search for lower electronic states (156 atoms): 8,903 s on 16 vCPUs (Intel Xeon)."]}